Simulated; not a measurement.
{"formula": "BiAuSnTe3", "space_group": "P2_1/m", "property": "Mössbauer parameters", "of": {"nucleus": "197Au"}, "method": {"name": "r²SCAN+rVV10", "program": "dft", "known_error": "Those of linear gold(I) were 11 to 38% too small, and those of square-planar gold(III) up to 1.9 mm/s off, most of all where the measured one is near zero."}, "notes": ["Spin–orbit coupling is left out, which can move the gradients at and beside Bi, Au, Sn and Te. In our tests it moved some heavy elements' by next to nothing, and Bi's in Bi₂Se₃ by over half.", "The remaining notes are on the crystal's structure and ground state.", "The ground state's two gaps alone don't show whether spin–orbit coupling has inverted the bands.", "Without spin–orbit coupling, the gap in r²SCAN+rVV10 of a compound of Pb, Bi or Po can be far wider than the real one, as it is in PbTe and Bi₂Te₃.", "With spin–orbit coupling a gap in r²SCAN+rVV10 is usually too narrow, unless the bands are inverted, so it needn't be nearer the real one than the gap without."], "caution": "The crystal's structure or ground state is in some doubt; see the notes after the results.", "structure": {"cell": {"a": 8.529, "b": 4.341, "c": 10.148, "beta": 100.59}, "sites": [["Bi", "2e", 0.1686, 0.25, 0.1405], ["Au", "2e", 0.5712, 0.25, 0.5833], ["Sn", "2e", 0.6773, 0.25, 0.3076], ["Te", "2e", 0.0889, 0.25, 0.8383], ["Te", "2e", 0.2207, 0.25, 0.4687], ["Te", "2e", 0.5674, 0.25, 0.8553]], "relaxed_in": "r²SCAN+rVV10", "starting_structure": "a calculated one from the Alexandria database"}, "values": {"sites": {"Au": {"isomer_shift_mm_per_s": null, "quadrupole_splitting_mm_per_s": -1.06, "Vzz_1e21_V_per_m2": -9.29, "asymmetry": 0.69, "Vzz_axis": "along c (towards a neighbouring Te)"}}}, "ground_state": {"method": "r²SCAN+rVV10", "program": "dft", "energy_above_hull_meV_per_atom": 89, "magnetic_order": "none"}, "notes_on_the_results": {"notes": ["The parameters are for atoms at rest. Velocities are for the γ ray of 77.3 keV. The splitting has the sign of eQVzz, for the ground level's tabulated quadrupole moment Q of +547 mb (Stone, IAEA, INDC(NDS)-0833, 2021).", "At Au the isomer shift comes out as −0.46 mm/s.", "By Löwdin's projections in the DFT code, Au's d orbitals hold 9.73 electrons, and dxy + dx²−y² − (dxz + dyz)/2 − dz² is +0.02, with z along the axis of Vzz. These counts move charge from anions to cations, so they compare only between sites with like neighbours, and to about 0.03 electron. A positive imbalance makes Vzz more positive, but uneven p orbitals, which aren't counted, often outweigh it.", "The isomer shift is against a source in Pt, from the density at the nucleus by a straight line that is fitted to the measured shifts of 12 sites. It misses those by nearly a fifth of their range, so the shift isn't given as a value.", "The remaining notes are on the crystal's structure and ground state.", "Started from a learned potential's guess instead, DFT relaxes the crystal into another form, with space group P2_1/m and 31.38 Å³ per atom, which is 18 meV per atom lower, and which the energy above the hull doesn't count."]}, "run_times": {"this_property": ["r²SCAN+rVV10 single point with electric field gradients (12 atoms, 100 k-points): 18 s on 4 vCPUs (Intel Xeon).", "r²SCAN+rVV10 single point (12 atoms, 100 k-points): 21 s on 16 vCPUs (AMD EPYC).", "Together these used 6.8 vCPU-minutes."]}}